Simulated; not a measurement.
{"formula": "Ag3In", "space_group": "I4/mmm", "property": "plasma frequency and Fermi velocity", "method": {"name": "r²SCAN", "program": "The DFT code and BoltzTraP2 26.3.1", "known_error": "In our tests on 28 metals, its plasma frequencies missed the measured ones by 13% in the median and were mostly too high, most of all in the magnets Fe and FeSn, at 1.7 and 2.6 times the measured."}, "notes": ["BoltzTraP2 interpolated the bands from 2208 irreducible k-points. The sums over the Fermi surface are at 300 K, without spin–orbit coupling. The plasma frequency is Drude's, unscreened. All electrons are taken to have one mean free path λ, which isn't calculated. Correlations that make electrons heavier are left out."], "caution": "The crystal's structure or ground state is in some doubt; see the notes after the results.", "structure": {"cell": {"a": 4.19, "c": 16.713}, "sites": [["Ag", "4c", 0, 0.5, 0], ["Ag", "4d", 0, 0.5, 0.25], ["Ag", "4e", 0, 0, 0.1236], ["In", "4e", 0, 0, 0.374]], "relaxed_in": "r²SCAN", "starting_structure": "a calculated one from the Alexandria database"}, "values": {"plasma_frequency_eV": 7.81, "rms_fermi_velocity_1e5_m_per_s": 12.4, "resistivity_times_mean_free_path_1e-16_ohm_m2": 10.4, "lowest_plasma_frequency_eV": 7.55, "highest_plasma_frequency_eV": 7.94, "resistivity_times_mean_free_path_along_best_axis_1e-16_ohm_m2": 10.2, "resistivity_times_mean_free_path_along_worst_axis_1e-16_ohm_m2": 10.9}, "ground_state": {"method": "r²SCAN", "program": "dft", "energy_above_hull_meV_per_atom": 10, "magnetic_order": "none"}, "notes_on_the_results": {"notes": ["The plasma frequency is 7.94 eV in the ab plane and 7.55 along c, with a root mean square of 7.81. On their own k-mesh, these sums have 0.28 states per eV and atom at the Fermi level.", "The resistivity times λ is 10.2 × 10⁻¹⁶ Ω m² in the ab plane and 10.9 along c, with a harmonic mean of 10.4.", "The remaining notes are on the crystal's structure and ground state.", "The crystal lies 10 meV per atom above another structure of this formula, one built by analogy with a form of Au₃In, in space group Pmmn."]}, "run_times": {"this_property": ["r²SCAN single point with band energies (8 atoms, 400 k-points, bands at 60 k-points): 15 s on 4 vCPUs (Intel Xeon).", "r²SCAN single point with band energies, 10 runs (8 atoms, 400 k-points): from 5 s (bands at 157 k-points) to 27 s (bands at 918 k-points) on 16 vCPUs, summing to 3.3 min.", "BoltzTraP2, band interpolation and Boltzmann transport, 5 runs (8 atoms, 6 bands): from 13 s (60 irreducible k-points) to 40 s (2,208 irreducible k-points) on 4 vCPUs (Intel Xeon), summing to 99 s.", "Together these used 61 vCPU-minutes."]}}